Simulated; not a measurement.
{"formula": "LiFeBO3", "space_group": "P1", "property": "electric field gradients and quadrupole couplings", "method": {"name": "r²SCAN+U (U = 2.5 eV on Fe)", "program": "dft", "known_error": "In our tests on 74 crystals, none a known magnet or with a U, 83 quadrupole couplings lay typically 10% from the measured ones, but small ones can be far off, and in four salts with nearly degenerate d orbitals Fe's Mössbauer splittings were mostly 1.6 to 3 times too large."}, "notes": ["The gradients are for atoms at rest. Vzz is the tensor's principal value of largest size. A coupling is the size of eQVzz/h, for the isotope's tabulated quadrupole moment Q (Stone, IAEA, INDC(NDS)-0833, 2021). A site's number counts its element's sites in the structure's order.", "The gradients are those of the magnetic state, whose order, uneven filling of the orbitals or slight distortion can give a site a gradient or an asymmetry that the structure's symmetry forbids. Where it makes a site's atoms differ, the largest is given. An NQR line leaves out the hyperfine field of that order, which would split it.", "The remaining notes are on the crystal's structure and ground state.", "In our tests on oxides, the gap in r²SCAN with a U missed measured ones by 0.5 eV on average, and was about as often too wide as too narrow.", "r²SCAN+U can choose the wrong magnetic order, or give one to a crystal that really has none.", "With a U, an order of the d orbitals can distort a crystal far more than it really does."], "caution": "The crystal's structure or ground state is in some doubt; see the notes after the results.", "values": {"sites": {"Li1": {"Vzz_1e21_V_per_m2": 0.111, "asymmetry": 0.28, "isotope": "7Li", "quadrupole_coupling_size_MHz": 0.108, "highest_NQR_line_MHz": 0.054}, "Li2": {"Vzz_1e21_V_per_m2": 0.1, "asymmetry": 0.18, "isotope": "7Li", "quadrupole_coupling_size_MHz": 0.096, "highest_NQR_line_MHz": 0.048}, "Li3": {"Vzz_1e21_V_per_m2": 0.1, "asymmetry": 0.39, "isotope": "7Li", "quadrupole_coupling_size_MHz": 0.097, "highest_NQR_line_MHz": 0.05}, "Fe1": {"Vzz_1e21_V_per_m2": 14.5, "asymmetry": 0.22}, "Fe2": {"Vzz_1e21_V_per_m2": 14.8, "asymmetry": 0.25}, "Fe3": {"Vzz_1e21_V_per_m2": 15.1, "asymmetry": 0.18}, "B1": {"Vzz_1e21_V_per_m2": 2.81, "asymmetry": 0.01, "Vzz_axis": "at 89° to its shortest bond (to O)", "isotope": "11B", "quadrupole_coupling_size_MHz": 2.76, "highest_NQR_line_MHz": 1.38}, "B2": {"Vzz_1e21_V_per_m2": 2.7, "asymmetry": 0.01, "Vzz_axis": "along a", "isotope": "11B", "quadrupole_coupling_size_MHz": 2.65, "highest_NQR_line_MHz": 1.33}, "B3": {"Vzz_1e21_V_per_m2": 2.84, "asymmetry": 0.02, "Vzz_axis": "at 88° to its shortest bond (to O)", "isotope": "11B", "quadrupole_coupling_size_MHz": 2.79, "highest_NQR_line_MHz": 1.39}, "O1": {"Vzz_1e21_V_per_m2": -6.91, "asymmetry": 0.52, "isotope": "17O", "quadrupole_coupling_size_MHz": 4.27, "highest_NQR_line_MHz": 1.22}, "O2": {"Vzz_1e21_V_per_m2": -6.49, "asymmetry": 0.48, "isotope": "17O", "quadrupole_coupling_size_MHz": 4.02, "highest_NQR_line_MHz": 1.16}, "O3": {"Vzz_1e21_V_per_m2": -6.81, "asymmetry": 0.46, "isotope": "17O", "quadrupole_coupling_size_MHz": 4.21, "highest_NQR_line_MHz": 1.22}, "O4": {"Vzz_1e21_V_per_m2": 5.64, "asymmetry": 0.56, "isotope": "17O", "quadrupole_coupling_size_MHz": 3.49, "highest_NQR_line_MHz": 0.994}, "O5": {"Vzz_1e21_V_per_m2": 5.66, "asymmetry": 0.6, "isotope": "17O", "quadrupole_coupling_size_MHz": 3.51, "highest_NQR_line_MHz": 0.992}, "O6": {"Vzz_1e21_V_per_m2": 5.67, "asymmetry": 0.56, "isotope": "17O", "quadrupole_coupling_size_MHz": 3.51, "highest_NQR_line_MHz": 0.999}, "O7": {"Vzz_1e21_V_per_m2": -6.57, "asymmetry": 0.51, "isotope": "17O", "quadrupole_coupling_size_MHz": 4.07, "highest_NQR_line_MHz": 1.17}, "O8": {"Vzz_1e21_V_per_m2": -6.86, "asymmetry": 0.49, "isotope": "17O", "quadrupole_coupling_size_MHz": 4.25, "highest_NQR_line_MHz": 1.22}, "O9": {"Vzz_1e21_V_per_m2": -6.87, "asymmetry": 0.47, "isotope": "17O", "quadrupole_coupling_size_MHz": 4.25, "highest_NQR_line_MHz": 1.23}}}, "structure": {"cell": {"a": 3.123, "b": 8.057, "c": 8.065, "alpha": 60.19, "beta": 89.07, "gamma": 89.14}, "sites": [["Li", "1a", 0, 0, 0], ["Li", "1a", 0.0043, 0.2523, 0.4308], ["Li", "1a", 0.9684, 0.5698, 0.6852], ["Fe", "1a", 0.469, 0.2892, 0.0722], ["Fe", "1a", 0.4891, 0.6408, 0.3243], ["Fe", "1a", 0.5194, 0.8922, 0.7206], ["B", "1a", 0.0031, 0.6078, 0.039], ["B", "1a", 0.4906, 0.2744, 0.7048], ["B", "1a", 0.9772, 0.9408, 0.3708], ["O", "1a", 0.0123, 0.1367, 0.2645], ["O", "1a", 0.0447, 0.5212, 0.2348], ["O", "1a", 0.0578, 0.803, 0.9269], ["O", "1a", 0.4714, 0.4716, 0.6171], ["O", "1a", 0.4965, 0.1858, 0.5957], ["O", "1a", 0.5016, 0.1658, 0.9018], ["O", "1a", 0.9073, 0.5, 0.9546], ["O", "1a", 0.9422, 0.8353, 0.28], ["O", "1a", 0.9804, 0.8509, 0.567]], "relaxed_in": "r²SCAN+U (U = 2.5 eV on Fe)", "starting_structure": "a calculated one from the Materials Project"}, "ground_state": {"method": "r²SCAN+U", "program": "dft", "energy_above_hull_meV_per_atom": 6, "magnetic_order": "ferrimagnetic", "kind_of_order_is_decided_in_this_method": false}, "notes_on_the_results": {"notes": ["By Löwdin's projections, B1's p orbital along the axis of Vzz holds 0.57 electrons, and the two across it 0.65 each on average; B2's p orbital along the axis of Vzz holds 0.56 electrons, and the two across it 0.65 each on average; B3's p orbital along the axis of Vzz holds 0.55 electrons, and the two across it 0.65 each on average. These counts move charge from anions to cations, so they compare only between sites with like neighbours, and to about 0.03 electron. In our tests an imbalance of under 0.2 electron followed the gradient poorly.", "The remaining notes are on the crystal's structure and ground state.", "The crystal's relaxation began in space group P-6 with 18 atoms in the primitive cell, and didn't keep that symmetry.", "Another structure of this formula, one from the Materials Project in space group Cc, lies 5 meV per atom below the crystal.", "The lowest calculated mixture of competing phases rests on the fitted energy of Fe, with which that metal's compounds are usually off by 0.1 eV for each of its atoms, and seldom by over 0.3. Alloys and other metal-rich compounds of Fe are left out in r²SCAN+U, and one of them might lower the mixture.", "The magnetic order is undecided, since the lowest states are too close to rank with confidence.", "The electrons with a U may settle in several states, and this is the lowest that a search found in this cell."]}, "run_times": {"this_property": ["r²SCAN+U single point with electric field gradients (18 atoms, 240 k-points, spin-polarised): 2.4 min on 16 vCPUs (Intel Xeon).", "r²SCAN+U single point (18 atoms, 240 k-points, spin-polarised): 2.6 min on 16 vCPUs (Intel Xeon).", "Together these used 79 vCPU-minutes."]}}